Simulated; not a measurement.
{"formula": "ErIrGa", "space_group": "Pnma", "property": "Bader charges", "method": {"name": "r²SCAN, with Bader's analysis of the density", "program": "our DFT code", "known_error": "In our tests on ten compounds of lanthanides with 4f in the core, our DFT code's charge on the lanthanide was 0.03 to 0.08 e higher than VASP's, and no other element's differed by more."}, "notes": ["A Bader charge is not an oxidation state: in a salt it's usually smaller, and in an alloy it also counts how the atoms share the space.", "Our own script averages the atoms' charges, and gives any maximum of the density on a bond between two like atoms of a non-metal or metalloid to those atoms.", "Electrons between the atoms, as in an electride, count as an atom's unless the density has a maximum there.", "The values leave out spin–orbit coupling.", "The remaining notes are on the crystal's structure and ground state.", "Er is calculated as trivalent, with its 4f electrons held in the core, so their moment and levels are left out. Its PAW file is pslibrary's, regenerated with an added f projector that was set by agreement with VASP.", "The ground state's values with spin–orbit coupling are our DFT code's without it, plus the changes that VASP finds in r²SCAN, since our DFT code can't add it with our PAW files that hold 4f electrons in the core."], "values": {"mean_charges_e": {"Er": 1.62, "Ir": -1.8, "Ga": 0.18}, "mean_basin_volumes_Å3": {"Er": 14.9, "Ir": 25.5, "Ga": 14.9}}, "structure": {"cell": {"a": 6.736, "b": 4.269, "c": 7.701}, "sites": [["Er", "4c", 0.0244, 0.25, 0.1867], ["Ir", "4c", 0.2683, 0.25, 0.887], ["Ga", "4c", 0.1544, 0.25, 0.5673]], "relaxed_in": "r²SCAN", "starting_structure": "a calculated one from the Materials Project"}, "ground_state": {"method": "r²SCAN", "program": "our DFT code", "energy_above_hull_meV_per_atom": 0, "magnetic_order_without_4f_moments": "none"}, "run_times": {"this_property": ["Our DFT code, r²SCAN single point with Bader charges (12 atoms, 420 k-points): 18 s on 16 vCPUs (AMD EPYC)."]}}